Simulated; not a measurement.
{"material": "amorphous LaScO₃ on Si", "family": "amorphous insulators on silicon, germanium and other cubic channels", "design": {"channel": "Si", "host": "La", "guest": "Sc", "share": 0.5, "nitrogen": 0}, "what": "one periodic stack of amorphous LaScO₃ and Si(001), with two interfaces", "formula": "La22Sc22O82Si88", "method": "A stack is periodic, with two abrupt interfaces on Si(001), and has no native oxide, interlayer, hydrogen or fixed charge. The insulator has just enough extra anions to take the electrons of the faces' cut bonds. The insulator was melted and quenched between the faces by the learned potential PET-MAD, with every mass set to 25 u, under restraints that keep the channel whole, its back bonds free of anions, the anions apart and the film unpolarised. Then r²SCAN relaxed it for up to about eight steps at one k-point, with the channel's inner planes held, and lined up the two sides by the potentials at their atoms. The insulator's edges are medians over 6 cells of the glass alone, which PET-MAD quenched and r²SCAN relaxed. They are from PBE0 with 1/ε∞ of exact exchange, in one snapshot of PET-MAD's zero-point and 300 K vibrations. The channel's edges are HSE06's at r²SCAN's lattice, with the valence edge raised as spin–orbit coupling raises r²SCAN's. The code is our DFT code, but for the channel's lattice and spin–orbit shift and the glass's ε∞, which are VASP's.", "check_against_measurements": {"summary": "This method failed its check, against internal photoemission from one group on 12 channels and photoemission from seven groups on silicon. Between channels, a change in the insulator's conduction edge over the channel's valence edge was 0.68 eV off (root mean square), where 0.5 was allowed and predicting no change gives 0.70. A change of insulator was 0.69 eV off for electrons, against 0.64, and 0.87 for holes, against 0.92. Without silica, both were about twice as far off as predicting no change. Against internal photoemission, the conduction edges of insulators other than silica lay 0.5 eV too low on silicon, on average, and 0.5 eV too high on germanium. Barriers for holes were 0.7 eV too high on average, and Al₂O₃'s and HfO₂'s on silicon 0.9 to 2.3 eV too high. Nine of the alloy channels weren't compared, SiGe among them. The channel's gap, which the barrier for electrons subtracts, is unchecked, as are the density, the permittivity and the bonds.", "properties": {}}, "caveats": ["The potential feels no long-range field, and it sets where the ions near the interface end up, and so the interface's dipole. Melting eight pairs again in r²SCAN moved their mean barriers by up to 0.7 eV, and the standard errors leave that out.", "A stack has a gap if r²SCAN gives it over 0.3 eV at its one k-point. The others are averaged in, and the mean is unsound if they are the majority.", "By our own rule, a cell is partly crystallised if its cations' strongest Bragg peak is over half a perfect crystal's. Glassy ones have 0.15 to 0.4 of it, and some lie between.", "The hybrid's gaps of these glasses can miss those of real films by about 2 eV either way. Silica's is 9.9 eV against a measured 8.9 (Afanas'ev and Stesmans, 2000)."], "against_photoemission": "In this design's mean, the insulator's conduction edge over the channel's valence edge is 0.22 eV below one group's measured value, and the barrier for holes is within 0.1 eV of what follows from that group's gap of the insulator.", "this_stack": {"electron_barrier_ev": 1.628, "hole_barrier_ev": 2.714, "r2scan_gap_at_one_k_point_ev": 1.237}, "mean_of_all_stacks": {"electron_barrier_ev": 1.762, "hole_barrier_ev": 2.578, "percent_with_a_gap": 100.0}, "partly_crystallised": false, "strongest_bragg_peak_of_the_cations": 0.243, "mean_atom_of_the_channel_faces": {"bonds_to_insulator_anions": 2.0, "bonds_to_insulator_cations": 0.0, "bonds_along_the_face": 0.0, "share_with_under_four_bonds": 0.0}, "largest_force_left_ev_angstrom": 0.018, "quench_ps": 13.8, "structure_from_learned_potential": {"lattice_angstrom": [[10.88, 0.0, 0.0], [0.0, 10.88, 0.0], [0.0, 0.0, 31.237]], "sites_fractional": [["Si", 0.9745, 0.9783, 0.4381], ["Si", 0.2707, 0.2731, 0.436], ["Si", 0.9706, 0.4871, 0.4366], ["Si", 0.2732, 0.769, 0.432], ["Si", 0.4787, 0.9857, 0.4374], ["Si", 0.7732, 0.2628, 0.4383], ["Si", 0.4833, 0.4729, 0.4355], ["Si", 0.7603, 0.7717, 0.4351], ["Si", 0.1234, 0.3806, 0.3949], ["Si", 0.3724, 0.1264, 0.3931], ["Si", 0.1222, 0.8768, 0.3938], ["Si", 0.3802, 0.6216, 0.3915], ["Si", 0.6264, 0.3659, 0.3937], ["Si", 0.8771, 0.1236, 0.3931], ["Si", 0.6229, 0.8826, 0.3924], ["Si", 0.8678, 0.6268, 0.392], ["Si", 0.0027, 0.251, 0.3498], ["Si", 0.2473, 0.0012, 0.3492], ["Si", 0.9998, 0.7491, 0.3492], ["Si", 0.248, 0.5009, 0.349], ["Si", 0.5001, 0.2466, 0.3488], ["Si", 0.7501, 0.0032, 0.3486], ["Si", 0.5033, 0.7507, 0.3486], ["Si", 0.7456, 0.4978, 0.349], ["Si", 0.125, 0.125, 0.3048], ["Si", 0.375, 0.375, 0.3048], ["Si", 0.125, 0.625, 0.3048], ["Si", 0.375, 0.875, 0.3048], ["Si", 0.625, 0.125, 0.3048], ["Si", 0.875, 0.375, 0.3048], ["Si", 0.625, 0.625, 0.3048], ["Si", 0.875, 0.875, 0.3048], ["Si", 0.0, 0.0, 0.2612], ["Si", 0.25, 0.25, 0.2612], ["Si", 0.0, 0.5, 0.2612], ["Si", 0.25, 0.75, 0.2612], ["Si", 0.5, 0.0, 0.2612], ["Si", 0.75, 0.25, 0.2612], ["Si", 0.5, 0.5, 0.2612], ["Si", 0.75, 0.75, 0.2612], ["Si", 0.125, 0.375, 0.2177], ["Si", 0.375, 0.125, 0.2177], ["Si", 0.125, 0.875, 0.2177], ["Si", 0.375, 0.625, 0.2177], ["Si", 0.625, 0.375, 0.2177], ["Si", 0.875, 0.125, 0.2177], ["Si", 0.625, 0.875, 0.2177], ["Si", 0.875, 0.625, 0.2177], ["Si", 0.0, 0.25, 0.1741], ["Si", 0.25, 0.0, 0.1741], ["Si", 0.0, 0.75, 0.1741], ["Si", 0.25, 0.5, 0.1741], ["Si", 0.5, 0.25, 0.1741], ["Si", 0.75, 0.0, 0.1741], ["Si", 0.5, 0.75, 0.1741], ["Si", 0.75, 0.5, 0.1741], ["Si", 0.125, 0.125, 0.1306], ["Si", 0.375, 0.375, 0.1306], ["Si", 0.125, 0.625, 0.1306], ["Si", 0.375, 0.875, 0.1306], ["Si", 0.625, 0.125, 0.1306], ["Si", 0.875, 0.375, 0.1306], ["Si", 0.625, 0.625, 0.1306], ["Si", 0.875, 0.875, 0.1306], ["Si", 0.9999, 0.0014, 0.0865], ["Si", 0.2493, 0.2477, 0.0852], ["Si", 0.0046, 0.4985, 0.0862], ["Si", 0.253, 0.7442, 0.0863], ["Si", 0.4979, 0.0031, 0.0869], ["Si", 0.7482, 0.2478, 0.0865], ["Si", 0.5034, 0.4994, 0.0863], ["Si", 0.7517, 0.7442, 0.0867], ["Si", 0.1269, 0.3739, 0.0403], ["Si", 0.3767, 0.1256, 0.04], ["Si", 0.1252, 0.8705, 0.0445], ["Si", 0.3816, 0.6219, 0.0408], ["Si", 0.6254, 0.3728, 0.0421], ["Si", 0.872, 0.1241, 0.0419], ["Si", 0.6217, 0.8723, 0.0462], ["Si", 0.8781, 0.618, 0.0419], ["Si", 0.9797, 0.2646, 0.9982], ["Si", 0.2689, 0.9711, 0.0013], ["Si", 0.9799, 0.7693, 0.0004], ["Si", 0.2744, 0.4806, 0.997], ["Si", 0.4861, 0.2694, 0.9956], ["Si", 0.7567, 0.9773, 0.0019], ["Si", 0.4913, 0.7682, 0.9982], ["Si", 0.7727, 0.4724, 0.9984], ["O", 0.2136, 0.996, 0.9537], ["O", 0.3294, 0.9353, 0.7287], ["La", 0.7014, 0.8448, 0.7202], ["O", 0.3085, 0.8345, 0.6032], ["Sc", 0.4941, 0.2595, 0.8445], ["O", 0.874, 0.123, 0.8274], ["O", 0.028, 0.8959, 0.6451], ["La", 0.4662, 0.7116, 0.511], ["O", 0.2676, 0.7434, 0.6836], ["O", 0.375, 0.3759, 0.4506], ["Sc", 0.93, 0.7527, 0.6209], ["O", 0.5236, 0.7945, 0.6815], ["O", 0.6126, 0.8511, 0.8602], ["Sc", 0.9397, 0.9374, 0.8407], ["Sc", 0.3512, 0.51, 0.8257], ["La", 0.2444, 0.0324, 0.8298], ["O", 0.388, 0.5281, 0.6323], ["O", 0.4443, 0.1052, 0.8017], ["O", 0.8951, 0.9895, 0.9028], ["La", 0.0168, 0.291, 0.814], ["O", 0.5631, 0.8454, 0.556], ["La", 0.783, 0.1893, 0.8977], ["O", 0.7757, 0.9046, 0.7932], ["O", 0.9069, 0.229, 0.7415], ["O", 0.6117, 0.1101, 0.8631], ["O", 0.8392, 0.6842, 0.5652], ["O", 0.039, 0.9623, 0.7858], ["Sc", 0.8687, 0.0585, 0.765], ["O", 0.0036, 0.0281, 0.4855], ["O", 0.8669, 0.3801, 0.4489], ["O", 0.7266, 0.6227, 0.8764], ["O", 0.3609, 0.8984, 0.8728], ["O", 0.0236, 0.6994, 0.7484], ["O", 0.2177, 0.2183, 0.4798], ["La", 0.8393, 0.9014, 0.5364], ["O", 0.81, 0.6834, 0.6647], ["O", 0.5264, 0.8401, 0.7786], ["O", 0.1703, 0.1933, 0.7627], ["O", 0.887, 0.0978, 0.569], ["O", 0.3012, 0.6943, 0.7918], ["Sc", 0.7611, 0.2185, 0.5491], ["O", 0.6577, 0.3627, 0.8645], ["La", 0.1018, 0.8799, 0.7176], ["La", 0.231, 0.7642, 0.9206], ["O", 0.3845, 0.8664, 0.4468], ["O", 0.9198, 0.4982, 0.8037], ["O", 0.3754, 0.3707, 0.9804], ["La", 0.4072, 0.4296, 0.5666], ["O", 0.8475, 0.3749, 0.5602], ["Sc", 0.4413, 0.768, 0.8351], ["O", 0.0803, 0.6223, 0.6121], ["La", 0.0719, 0.6562, 0.8149], ["O", 0.2407, 0.0366, 0.655], ["La", 0.9914, 0.4093, 0.6182], ["La", 0.8746, 0.5493, 0.7278], ["O", 0.5387, 0.5224, 0.4807], ["La", 0.7868, 0.791, 0.9195], ["Sc", 0.5662, 0.1853, 0.6357], ["Sc", 0.7157, 0.2416, 0.7177], ["O", 0.529, 0.2707, 0.6942], ["O", 0.4043, 0.4039, 0.8764], ["La", 0.6311, 0.7305, 0.615], ["O", 0.9155, 0.3485, 0.8782], ["La", 0.5469, 0.5386, 0.9074], ["O", 0.3042, 0.6086, 0.556], ["Sc", 0.0653, 0.047, 0.9174], ["O", 0.2245, 0.0871, 0.5699], ["La", 0.3687, 0.153, 0.7361], ["Sc", 0.1577, 0.9394, 0.6019], ["Sc", 0.2627, 0.6604, 0.6259], ["Sc", 0.4038, 0.4117, 0.6805], ["La", 0.1067, 0.6601, 0.5327], ["O", 0.676, 0.092, 0.7529], ["O", 0.3751, 0.8662, 0.9847], ["O", 0.5486, 0.7373, 0.9518], ["Sc", 0.8039, 0.4691, 0.8546], ["O", 0.1108, 0.9002, 0.8735], ["O", 0.5925, 0.194, 0.5702], ["O", 0.7472, 0.1781, 0.6554], ["O", 0.9899, 0.5477, 0.4838], ["Sc", 0.6058, 0.0, 0.8085], ["O", 0.8715, 0.3634, 0.9835], ["La", 0.4908, 0.0193, 0.9165], ["O", 0.0188, 0.7423, 0.9513], ["O", 0.6949, 0.9965, 0.955], ["O", 0.1759, 0.4525, 0.8369], ["O", 0.795, 0.8946, 0.6126], ["O", 0.88, 0.9769, 0.7054], ["O", 0.4986, 0.0206, 0.632], ["O", 0.896, 0.7592, 0.8481], ["O", 0.3516, 0.6479, 0.8768], ["O", 0.5362, 0.6035, 0.8225], ["O", 0.0099, 0.4225, 0.6901], ["O", 0.3609, 0.1662, 0.8816], ["Sc", 0.376, 0.9084, 0.6633], ["O", 0.241, 0.7139, 0.4787], ["La", 0.0768, 0.1879, 0.5303], ["O", 0.2276, 0.5358, 0.9519], ["Sc", 0.8837, 0.0463, 0.6431], ["O", 0.0341, 0.2015, 0.9552], ["O", 0.4473, 0.5524, 0.7236], ["O", 0.7042, 0.7293, 0.4812], ["O", 0.7424, 0.212, 0.4856], ["O", 0.4049, 0.2801, 0.619], ["Sc", 0.573, 0.5047, 0.7667], ["La", 0.2258, 0.3307, 0.9042], ["La", 0.7565, 0.538, 0.5193], ["O", 0.7148, 0.5332, 0.9568], ["O", 0.1148, 0.1621, 0.8699], ["O", 0.2533, 0.3027, 0.6866], ["O", 0.8641, 0.8694, 0.9923], ["O", 0.1611, 0.338, 0.5825], ["O", 0.5477, 0.216, 0.953], ["O", 0.8712, 0.8687, 0.4507], ["La", 0.4525, 0.0284, 0.556], ["O", 0.71, 0.66, 0.7605], ["O", 0.7093, 0.4101, 0.7398], ["Sc", 0.2317, 0.2064, 0.6276], ["O", 0.5163, 0.0279, 0.4846], ["Sc", 0.7125, 0.7364, 0.8204], ["Sc", 0.0702, 0.2587, 0.7081], ["Sc", 0.3945, 0.7396, 0.7356], ["O", 0.5806, 0.577, 0.5631], ["O", 0.0374, 0.8476, 0.5601], ["O", 0.0339, 0.1924, 0.6475], ["O", 0.4509, 0.375, 0.7926]]}, "structure_after_r2scan": {"lattice_angstrom": [[10.88, 0.0, 0.0], [0.0, 10.88, 0.0], [0.0, 0.0, 31.237]], "sites_fractional": [["Si", 0.9747, 0.9817, 0.4374], ["Si", 0.2705, 0.2765, 0.4357], ["Si", 0.9717, 0.4898, 0.4363], ["Si", 0.2739, 0.7712, 0.4313], ["Si", 0.48, 0.9876, 0.4371], ["Si", 0.7726, 0.2675, 0.438], ["Si", 0.4829, 0.4763, 0.4355], ["Si", 0.7609, 0.7752, 0.4346], ["Si", 0.1231, 0.3825, 0.3947], ["Si", 0.3725, 0.1285, 0.3934], ["Si", 0.1222, 0.8789, 0.3938], ["Si", 0.3798, 0.6237, 0.3911], ["Si", 0.6256, 0.3689, 0.3937], ["Si", 0.8764, 0.1267, 0.3932], ["Si", 0.6236, 0.8851, 0.3921], ["Si", 0.8679, 0.6286, 0.392], ["Si", 0.003, 0.2521, 0.3495], ["Si", 0.2485, 0.0023, 0.3491], ["Si", 0.0002, 0.7503, 0.3491], ["Si", 0.2489, 0.5014, 0.3486], ["Si", 0.5004, 0.2475, 0.3487], ["Si", 0.7514, 0.0043, 0.3482], ["Si", 0.5039, 0.7519, 0.3483], ["Si", 0.7465, 0.4987, 0.3488], ["Si", 0.125, 0.125, 0.3048], ["Si", 0.375, 0.375, 0.3048], ["Si", 0.125, 0.625, 0.3048], ["Si", 0.375, 0.875, 0.3048], ["Si", 0.625, 0.125, 0.3048], ["Si", 0.875, 0.375, 0.3048], ["Si", 0.625, 0.625, 0.3048], ["Si", 0.875, 0.875, 0.3048], ["Si", 0.0, 0.0, 0.2612], ["Si", 0.25, 0.25, 0.2612], ["Si", 0.0, 0.5, 0.2612], ["Si", 0.25, 0.75, 0.2612], ["Si", 0.5, 0.0, 0.2612], ["Si", 0.75, 0.25, 0.2612], ["Si", 0.5, 0.5, 0.2612], ["Si", 0.75, 0.75, 0.2612], ["Si", 0.125, 0.375, 0.2177], ["Si", 0.375, 0.125, 0.2177], ["Si", 0.125, 0.875, 0.2177], ["Si", 0.375, 0.625, 0.2177], ["Si", 0.625, 0.375, 0.2177], ["Si", 0.875, 0.125, 0.2177], ["Si", 0.625, 0.875, 0.2177], ["Si", 0.875, 0.625, 0.2177], ["Si", 0.0, 0.25, 0.1741], ["Si", 0.25, 0.0, 0.1741], ["Si", 0.0, 0.75, 0.1741], ["Si", 0.25, 0.5, 0.1741], ["Si", 0.5, 0.25, 0.1741], ["Si", 0.75, 0.0, 0.1741], ["Si", 0.5, 0.75, 0.1741], ["Si", 0.75, 0.5, 0.1741], ["Si", 0.125, 0.125, 0.1306], ["Si", 0.375, 0.375, 0.1306], ["Si", 0.125, 0.625, 0.1306], ["Si", 0.375, 0.875, 0.1306], ["Si", 0.625, 0.125, 0.1306], ["Si", 0.875, 0.375, 0.1306], ["Si", 0.625, 0.625, 0.1306], ["Si", 0.875, 0.875, 0.1306], ["Si", 0.9992, 0.0017, 0.0864], ["Si", 0.2495, 0.248, 0.0854], ["Si", 0.005, 0.4982, 0.0865], ["Si", 0.2528, 0.7447, 0.0867], ["Si", 0.4982, 0.0025, 0.0871], ["Si", 0.7483, 0.2485, 0.0864], ["Si", 0.5037, 0.4994, 0.0865], ["Si", 0.7522, 0.7443, 0.0871], ["Si", 0.1278, 0.3745, 0.0406], ["Si", 0.3779, 0.1267, 0.0404], ["Si", 0.1258, 0.8712, 0.0448], ["Si", 0.3815, 0.623, 0.0415], ["Si", 0.6266, 0.3751, 0.042], ["Si", 0.8721, 0.125, 0.0416], ["Si", 0.6226, 0.872, 0.0467], ["Si", 0.8792, 0.6194, 0.0427], ["Si", 0.98, 0.267, 0.9984], ["Si", 0.2698, 0.9727, 0.0022], ["Si", 0.9808, 0.7696, 0.001], ["Si", 0.2756, 0.4814, 0.9977], ["Si", 0.4878, 0.2706, 0.9961], ["Si", 0.7573, 0.9765, 0.0021], ["Si", 0.4911, 0.7688, 0.999], ["Si", 0.7744, 0.4767, 0.9986], ["O", 0.2147, 0.9976, 0.9544], ["O", 0.3284, 0.9437, 0.7299], ["La", 0.6994, 0.8497, 0.721], ["O", 0.3105, 0.8464, 0.6043], ["Sc", 0.4929, 0.261, 0.8453], ["O", 0.8715, 0.1252, 0.8281], ["O", 0.0278, 0.9025, 0.6457], ["La", 0.4711, 0.7188, 0.5098], ["O", 0.2682, 0.7514, 0.6841], ["O", 0.3744, 0.3796, 0.4501], ["Sc", 0.9318, 0.7584, 0.6207], ["O", 0.5235, 0.8022, 0.6818], ["O", 0.6119, 0.8502, 0.8608], ["Sc", 0.939, 0.9414, 0.8419], ["Sc", 0.3492, 0.5113, 0.8258], ["La", 0.2448, 0.0332, 0.8306], ["O", 0.3963, 0.542, 0.6325], ["O", 0.4431, 0.1084, 0.8024], ["O", 0.8957, 0.9928, 0.9037], ["La", 0.0174, 0.292, 0.8136], ["O", 0.5639, 0.8499, 0.5571], ["La", 0.7835, 0.1906, 0.8983], ["O", 0.7744, 0.9074, 0.7939], ["O", 0.9071, 0.2302, 0.742], ["O", 0.6105, 0.1108, 0.8636], ["O", 0.849, 0.6876, 0.5634], ["O", 0.0386, 0.9679, 0.7866], ["Sc", 0.8683, 0.0603, 0.7656], ["O", 0.003, 0.0323, 0.485], ["O", 0.8674, 0.3839, 0.4491], ["O", 0.7276, 0.6205, 0.8756], ["O", 0.3612, 0.8991, 0.8732], ["O", 0.024, 0.7046, 0.7486], ["O", 0.2179, 0.2243, 0.48], ["La", 0.8396, 0.9052, 0.5363], ["O", 0.8111, 0.6831, 0.6633], ["O", 0.5246, 0.8417, 0.7792], ["O", 0.1688, 0.2019, 0.762], ["O", 0.8827, 0.1025, 0.568], ["O", 0.3001, 0.6965, 0.7923], ["Sc", 0.7584, 0.2247, 0.5492], ["O", 0.6546, 0.3633, 0.864], ["La", 0.1037, 0.8872, 0.718], ["La", 0.2308, 0.7646, 0.9214], ["O", 0.3866, 0.8674, 0.4451], ["O", 0.9222, 0.5011, 0.8029], ["O", 0.3775, 0.3723, 0.9812], ["La", 0.4104, 0.4383, 0.5666], ["O", 0.8449, 0.3803, 0.5609], ["Sc", 0.4406, 0.769, 0.8356], ["O", 0.0844, 0.6307, 0.6121], ["La", 0.0718, 0.6595, 0.815], ["O", 0.238, 0.0453, 0.6564], ["La", 0.9929, 0.4202, 0.6169], ["La", 0.8736, 0.5552, 0.7277], ["O", 0.5391, 0.5251, 0.4808], ["La", 0.7875, 0.7862, 0.9201], ["Sc", 0.567, 0.195, 0.6364], ["Sc", 0.716, 0.245, 0.7189], ["O", 0.5295, 0.2809, 0.6952], ["O", 0.403, 0.4059, 0.8765], ["La", 0.63, 0.7318, 0.6156], ["O", 0.9121, 0.3512, 0.8779], ["La", 0.5465, 0.5398, 0.9075], ["O", 0.3071, 0.6194, 0.5564], ["Sc", 0.0661, 0.0482, 0.9182], ["O", 0.2265, 0.0949, 0.5706], ["La", 0.3679, 0.1664, 0.7375], ["Sc", 0.1585, 0.9487, 0.6031], ["Sc", 0.2667, 0.6707, 0.6252], ["Sc", 0.4025, 0.4195, 0.6795], ["La", 0.1074, 0.6687, 0.5324], ["O", 0.6747, 0.0946, 0.7536], ["O", 0.377, 0.869, 0.9856], ["O", 0.5449, 0.7363, 0.952], ["Sc", 0.8013, 0.4676, 0.8523], ["O", 0.11, 0.9013, 0.8741], ["O", 0.5899, 0.2019, 0.5709], ["O", 0.7467, 0.1823, 0.6566], ["O", 0.9935, 0.5501, 0.4836], ["Sc", 0.604, 0.0031, 0.8089], ["O", 0.8717, 0.3659, 0.9838], ["La", 0.4902, 0.02, 0.9174], ["O", 0.0179, 0.7404, 0.9517], ["O", 0.694, 0.9932, 0.9554], ["O", 0.1747, 0.4539, 0.8381], ["O", 0.7967, 0.8978, 0.6128], ["O", 0.8778, 0.9806, 0.7056], ["O", 0.4959, 0.0327, 0.6339], ["O", 0.8932, 0.7637, 0.8493], ["O", 0.3497, 0.6494, 0.8772], ["O", 0.5342, 0.6035, 0.8232], ["O", 0.0012, 0.4248, 0.6889], ["O", 0.3597, 0.1683, 0.8827], ["Sc", 0.3753, 0.9182, 0.6648], ["O", 0.2434, 0.7191, 0.4786], ["La", 0.0771, 0.1914, 0.5299], ["O", 0.2279, 0.536, 0.9526], ["Sc", 0.8829, 0.051, 0.6432], ["O", 0.0351, 0.2052, 0.9551], ["O", 0.4462, 0.5578, 0.7242], ["O", 0.7044, 0.735, 0.4811], ["O", 0.7397, 0.2192, 0.4857], ["O", 0.4055, 0.2932, 0.6205], ["Sc", 0.5711, 0.5066, 0.7669], ["La", 0.2234, 0.3331, 0.9048], ["La", 0.7609, 0.5428, 0.5183], ["O", 0.7193, 0.5412, 0.9569], ["O", 0.1126, 0.1628, 0.8701], ["O", 0.2494, 0.3145, 0.6861], ["O", 0.8652, 0.8693, 0.9929], ["O", 0.1626, 0.3451, 0.5823], ["O", 0.5497, 0.2178, 0.9534], ["O", 0.8717, 0.8721, 0.4501], ["La", 0.4524, 0.0336, 0.5574], ["O", 0.7074, 0.6633, 0.7607], ["O", 0.711, 0.4124, 0.7427], ["Sc", 0.2317, 0.2156, 0.6275], ["O", 0.5157, 0.025, 0.4852], ["Sc", 0.7122, 0.7392, 0.8209], ["Sc", 0.0672, 0.2632, 0.7067], ["Sc", 0.3934, 0.7435, 0.7357], ["O", 0.5854, 0.5806, 0.5629], ["O", 0.0396, 0.8569, 0.5607], ["O", 0.0336, 0.1964, 0.6465], ["O", 0.4477, 0.3754, 0.7923]]}, "definitions": "The barrier for holes is the channel's valence edge less the insulator's, and that for electrons is the insulator's conduction edge less the channel's. By our own rule, the glass's valence edge passes over one filled level for every 20 anions, which in oxides usually puts it 0.2 to 0.7 eV under the highest, and with nitrogen can put it further. Its conduction edge passes over up to as many empty levels that are spread over fewer than ten atoms.", "run_times": ["r²SCAN and HSE06 on the channel's crystal in our DFT code (8 atoms): 26 s on 16 vCPUs (Intel Xeon).", "melt, quench and vibrations of the glass with PET-MAD, 6 runs (100 atoms): 2,043 to 2,118 s each on 4 vCPUs (AMD EPYC).", "r²SCAN relaxation of the glass in our DFT code, 6 runs (100 atoms): 109 to 695 s each on 16 vCPUs (AMD EPYC, Intel Xeon).", "levels of the glass in our DFT code, once with HSE06 and twice with dielectric-dependent PBE0, 6 runs (100 atoms): 292 to 590 s each on 16 vCPUs (AMD EPYC, Intel Xeon).", "melt and quench of the insulator on the channel with PET-MAD, 10 runs (214 atoms): 455 to 1,209 s each on 16 vCPUs (AMD EPYC, Intel Xeon).", "r²SCAN relaxation of the stack in our DFT code, 10 runs (214 atoms): 122 to 352 s each on 16 vCPUs (AMD EPYC, Intel Xeon)."]}